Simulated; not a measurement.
{"fragment": "AlH(N(CH3)2)", "formula": "AlC2H7N", "face": "Mo(110)", "about": "Part of a network of reactions for the thermal atomic layer deposition of Mo on itself. The slab was cut from the crystal at rev-vdW-DF2's lattice (a = 3.149 Å), and is 6.7 Å thick, with its lowest 50% of atoms held. In rev-vdW-DF2's tests of this slab with Cl, CO and an adatom, a finer k-mesh than the energies' moved an energy of adsorption by up to 0.03 eV (1.5%), a wider cell (where the site was the same) by 0.02 eV (0.8%), and more held layers by 0.02 eV (0.9%), where the percentages are of those energies' mean size. ", "method": "Plane-wave PAW DFT. rev-vdW-DF2 made the structures and vibrations, from starts that learned potentials proposed, and r²SCAN+rVV10, optB88-vdW and RPBE are single points on those structures. optB88-vdW is close kin to rev-vdW-DF2, so their agreement shows little, and RPBE has no dispersion, so it binds large fragments too weakly. A star marks what is adsorbed. Each fragment is alone in its cell on a clean face, where a film that grows is crowded and rough. Energies are electronic, with no zero-point energy unless they say so. The slab is Mo64, with its lowest 32 atoms held, in a cell of 1.12 nm² by 25 Å, with a dipole correction. Its k-mesh is 2×2 shifted for structures and 3×3 for energies, which are extrapolated from a Gaussian smearing of 0.2 eV. Each energy had a search for lower electronic states. rev-vdW-DF2's also tested for a magnet, and the other methods have spin only where it found one. Free molecules and solids were relaxed in rev-vdW-DF2 too, in cells and meshes of their own, and each method has one cutoff for them and the slab. Atoms count as bonded within 1.22 times the sum of their covalent radii plus 0.1 Å, and hollows of different stacking aren't told apart. Wavenumbers are with the slab held still, so by the reduced mass the stretch of a bond to one of its atoms is too low, by up to about half where that atom is much the lighter.", "search": "The learned potential PET-MAD relaxed 112 starts, which were made by docking it at random sites. It then tried 64 changes to the lowest. Another learned potential relaxed 144 more starts. DFT relaxed 4 of the proposed structures.", "known_errors": ["Against 9 binding energies of H, O and small molecules on Ru, Rh and Ir, derived from measurements, the mean absolute error was 0.33 eV (29% of the mean size) in rev-vdW-DF2, 0.49 (43%) in r²SCAN+rVV10, 0.33 (29%) in optB88-vdW and 0.29 (25%) in RPBE. In rev-vdW-DF2, all of them were too strong. RPBE's error is mostly that of NH₃ and two alkanes, which it binds too weakly or not at all. In rev-vdW-DF2, 7 differences between them of over 0.2 eV (0.61 on average) were 25% off, and 100% had the right sign. So rev-vdW-DF2 missed our pass mark (0.2 eV and 25%, with differences under 50% off and 85% right in sign). Trends between faces are barely tested. No measured case had a halogen, a precursor or a large ligand, or was on Mo or a compound.", "In all 26 whole reactions that were checked against tabulated enthalpies (of metal halides, carbonyls and RuO₄), all four methods put the way from the gaseous precursor to the film too far uphill, by a mean 1.6 to 1.9 eV a molecule (47% to 57% of the mean size). Their spread doesn't show this error, and how it's shared among the steps is unknown.", "A random 75 early fragments were searched again, about three times as hard and from another seed. In rev-vdW-DF2 that found a state over 0.1 eV lower (3% of a mean formation energy) in 6 of them, by at most 0.8 eV. The larger ones among them had had about 50 to 65 starts on PET-MAD, where later ones have 112."], "first_starts_that_became_something_else_on_PET-MAD": {"Al(N(CH3)2)* + H*": 58, "AlH* + N(CH3)2*": 1}, "formation_energy_eV": {"reaction": "Al(solid) + 2 CH4(g) + NH3(g) → AlH(N(CH3)2)* + 2 H2(g)", "rev-vdW-DF2": -0.31, "r²SCAN+rVV10": -0.21, "optB88-vdW": -0.43, "RPBE": 1.17, "range": "1.60 eV, 302% of their mean size (0.22 eV without RPBE)", "signs": "differ, but only by RPBE's"}, "in_rev-vdW-DF2": {"bonded": "Al to 3 Mo; N to 1 Mo; H to 2 Mo", "bonds_to_the_slab_Å": {"Al1–Mo(s)": [2.58, 2.68, 2.73], "N6–Mo(s)": [2.4], "H11–Mo(s)": [1.89, 2.09]}, "own_bonds_Å": {"Al1–N6": 1.89, "C2–N6": 1.47, "N6–C7": 1.48}, "bader_charge_e": -0.21, "bader_charges_e": {"Al1": 1.1, "C2": 0.3, "N6": -1.35, "C7": 0.29}, "work_function_eV": {"clean": 4.84, "with_it": 4.08}, "d_band_centre_of_the_bonded_atoms_when_clean_eV": -0.21, "largest_move_of_a_slab_atom_Å": 0.11, "wavenumbers_cm-1": "62 98 111 155 174 244 255 271 279 331 407 437 554 667 909 1011 1062 1100 1114 1202 1309 1375 1397 1402 1423 1428 1441 2840 2871 2907 2930 2958 2965", "poses_and_their_eV_above_it_on_the_structures_mesh": [["Al to 3 Mo; N to 1 Mo; H to 2 Mo", 0.0], ["Al to 4 Mo; N to 1 Mo; H to 1 Mo", 0.03], ["Al to 3 Mo; H to 1 Mo", 0.22]], "structure_Å": "Al1 0.00 0.00 2.08; C2 -2.75 -0.32 3.07; H3 -3.68 -0.89 2.83; H4 -2.88 0.70 2.68; H5 -2.66 -0.27 4.17; N6 -1.58 -0.97 2.47; C7 -1.39 -2.28 3.13; H8 -2.25 -2.94 2.93; H9 -0.48 -2.78 2.76; H10 -1.29 -2.16 4.23; H11 -0.87 1.73 1.46; Mo(s) -1.50 -1.10 0.08; Mo(s) 1.33 -1.07 0.02; Mo(s) 0.37 1.55 0.05; Mo(s) -2.37 1.57 0.02"}, "run_times": ["a search for a fragment's poses with the learned potential PET-MAD (75 atoms): 405 s on 16 vCPUs (AMD EPYC).", "relaxations with a learned potential, and not DFT (75 atoms): 13 s on one shared H100.", "rev-vdW-DF2 relaxation of a slab, 5 runs (64 to 75 atoms): 29 to 343 s each on 16 vCPUs (AMD EPYC, Intel Xeon).", "rev-vdW-DF2 single point on a slab, with a search for lower electronic states, 4 runs (64 to 75 atoms): 20 to 324 s each on 16 vCPUs (AMD EPYC).", "r²SCAN+rVV10 single point on a slab, with a search for lower electronic states, 2 runs (64 to 75 atoms): 166 to 211 s each on 16 vCPUs (AMD EPYC, Intel Xeon).", "optB88-vdW single point on a slab, with a search for lower electronic states, 2 runs (64 to 75 atoms): 41 to 69 s each on 16 vCPUs (AMD EPYC).", "RPBE single point on a slab, with a search for lower electronic states, 2 runs (64 to 75 atoms): 45 to 65 s each on 16 vCPUs (AMD EPYC, Intel Xeon).", "rev-vdW-DF2 force constants of an adsorbate by finite differences in the DFT code, 2 runs (75 atoms): 509 to 658 s each on 16 vCPUs (AMD EPYC)."]}